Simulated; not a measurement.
{"formula": "Sr2PtAu3Ga4", "space_group": "P-4m2", "property": "orbital make-up of the electronic states", "method": {"name": "r²SCAN, with Löwdin's projections of the states", "program": "our DFT code", "known_error": "In our tests on 61 crystals, our DFT code and VASP agreed within 0.05 eV on a centre and 1 point on a share nine times in ten, but another choice of orbitals often changes a share by 10 to 60% of itself, and typically moves a centre by 0.1 eV, or by 0.3 for an early metal's d and 0.7 for a metal's p."}, "notes": ["Our DFT code projects the states on free atoms' orbitals, made orthogonal by Löwdin's method, and our own script averages over energy, so counts and shares are approximate.", "A shell's centre is the mean energy of the middle 80% of its filled states, over all its element's atoms, and its marks are the means around their 10% and 90% points. Its count includes its share of the bonds, so a formally empty shell has one too.", "Energies are from the Fermi level, and states are counted down to −12 eV, or −17 for Ga 4s and Ga 4p. A shell may have gaps between its marks, so its centre is a mean and needn't be a level. Weight in a distant band can pull a mark far out, and the centre too.", "Densities of states are of both spins, and are converged to about 5%, except beside narrow peaks and in dips. Those at the Fermi level are averaged over about 0.1 eV, so beside a steep edge they take in its tail.", "The rest of the states lies in shells that aren't named, such as most elements' outer s, or in no orbital, as between the atoms. Most metals' empty p shells aren't projected on, so their neighbours' counts and shares take in part of that weight.", "The empty d shell of Sr is projected on for the shares, and not for the counts.", "The d shell of Sr is wide enough to take in part of the neighbours' states, so its weight at the Fermi level can be too high.", "These states are calculated without spin–orbit coupling, which would split Au 5d and Pt 5d."], "values": {"filled_shells": {"Pt 5d": {"electrons_per_atom": 9.1, "centre_eV": -3.23, "lower_mark_eV": -4.9, "upper_mark_eV": -1.7}, "Au 5d": {"electrons_per_atom": 9.6, "centre_eV": -5.17, "lower_mark_eV": -6.2, "upper_mark_eV": -3.9}, "Ga 4s": {"electrons_per_atom": 1.4, "centre_eV": -6.42, "lower_mark_eV": -9.0, "upper_mark_eV": -1.5}, "Ga 4p": {"electrons_per_atom": 2.4, "centre_eV": -3.1, "lower_mark_eV": -6.7, "upper_mark_eV": -0.4}}, "states_at_the_fermi_level_per_eV_per_atom": 0.45, "mean_states_per_eV_per_atom_in_ranges_from_the_fermi_level": {"−1.5 to 0 eV": 0.43, "−0.3 to 0 eV": 0.46, "0 to 0.3 eV": 0.42, "0 to 1.5 eV": 0.38}, "shares_at_the_fermi_level_percent": {"Ga 4p": 48, "Sr 4d": 22, "Pt 5d": 7, "Au 5d": 7, "Ga 4s": 6, "the rest": 10}, "states_at_the_fermi_level_per_eV_per_atom_of_its_element": {"Sr 4d": 0.49, "Pt 5d": 0.32, "Au 5d": 0.1, "Ga 4s": 0.063, "Ga 4p": 0.53}}, "structure": {"cell": {"a": 4.464, "c": 10.521}, "sites": [["Sr", "2g", 0, 0.5, 0.2476], ["Pt", "1a", 0, 0, 0], ["Au", "1b", 0.5, 0.5, 0], ["Au", "2g", 0, 0.5, 0.6333], ["Ga", "1c", 0.5, 0.5, 0.5], ["Ga", "1d", 0, 0, 0.5], ["Ga", "2g", 0, 0.5, 0.8799]], "relaxed_in": "r²SCAN", "starting_structure": "a calculated one from the Alexandria database"}, "ground_state": {"method": "r²SCAN", "program": "our DFT code", "energy_above_hull_meV_per_atom": 21, "magnetic_order": "none"}, "notes_on_the_results": {"notes": ["Within 1.5 eV of the Fermi level the density of states, per eV and atom and averaged over about 0.1 eV, is highest (0.47) at −0.25 eV. Within 1.5 eV of the Fermi level it is lowest (0.33) at +1.15 eV."]}, "run_times": {"this_property": ["Our DFT code, r²SCAN single point with density of states, 2 runs (10 atoms, 256 k-points, 1,575-point k-mesh for the density of states): 31 to 38 s each on 16 vCPUs (AMD EPYC).", "Of these, the runs added for the analysis of the shells (methods run: r²SCAN) used 10 vCPU-minutes.", "Of these, the runs added for the analysis of the Fermi level (methods run: r²SCAN) used 8.3 vCPU-minutes.", "A calculation may also rest on runs that weren't added for it."]}}